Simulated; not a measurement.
{"subject": "A step of wet etching: the Ge–H bond of Ge(GeH₃)(OH)₂–H, attacked in water by HO₂⁻, as an oxidant, with 3 further water molecules", "context": "The cluster is a free molecule that stands for one site of germanium, with no lattice to hold it. The etchant is met in the SC-1 clean. Clusters and etchants are crossed systematically, so this needn't be a workable etch, and one step's rate isn't a film's etch rate.", "cluster_smiles": "[OH][Ge:1]([OH])([GeH3])[H:2]", "etchant_smiles": "[O-:3][OH:4]", "numbered_atoms": "1 is the centre, 2 leaves it, and 3 or an atom like it attacks, and parts from 4. Protons on N, O, S and halogens are free to move, so the names are of the starting forms.", "total_charge": -1, "method": {"search": "A learned potential (OrbMol-v2), with a correction for the solvent that we fitted to DFT, searched at random for the complexes, intermediates and saddles, with protons passing directly or by way of the other molecules. It kept only paths on which the named etchant breaks the named bond, though a water may bind the centre too, and which leave the cluster's other bonds whole. So an attack by another of the molecules, on another bond or on a capping group may be faster. Most of that search ran on a quicker network that we taught to copy the potential, which then refined the lowest. All structures are closed shells, so no path by way of radicals, or of the solid's own electrons and holes, was searched.", "structures_and_vibrations": "B3LYP-D4 in PySCF, in a C-PCM continuum of water with SMD's radii (but at least 2 Å for metals), then converged the lowest candidates, followed each saddle downhill to both its ends by relaxations in short steps, and gave the vibrations, by differences of its forces. Its basis is def2-SVP on H to F, and def2-TZVP on heavier atoms without the main groups' f functions, with diffuse functions on N, chalcogens and halogens. Every structure, vibration and energy here is from DFT or beyond. ", "energies": "Final energies are single points by PySCF, in the def2-TZVPD basis with density fitting, in SMD's continuum of water at 25 °C, with SMD18's radii for Br and I and at least 2 Å for each metal. Elements past Kr have def2's scalar-relativistic core potentials, and there is no other relativity, no spin–orbit coupling and no counterpoise correction. The second continuum is C-PCM, with 1.2 times the van der Waals radii (1.32 Å for H, and at least 2.4 Å for metals) and no surface tensions. The values in a vacuum are on the same structures. There most ions with two or more negative charges don't bind their last electrons, which only the basis holds in. CCSD(T) is a composite estimate of its basis limit in a vacuum, with ωB97M-V's solvation energy added: Hartree–Fock in quadruple zeta, MP2's correlation extrapolated from triple and quadruple zeta (both by PySCF), and Psi4's DLPNO-CCSD(T) less its local MP2 in triple zeta, with its normal cut-offs, but for a tight one on pairs and looser ones on triples. The bases are jun-cc-pV(n+d)Z for H, B to F and Al to Cl, cc-pwCVnZ for the d block, and aug-cc-pwCVnZ less its highest diffuse shell for the heavier p block, with core potentials from Cu on. The d block's outer cores and the heavier p block's d shells are correlated, and other cores are frozen. On 14 small reactions of ours, the local approximation was 0.014 eV (0.6% of their mean size) from canonical CCSD(T) on average, and at most 0.04 eV (3%), and bound every complex a little too weakly.", "charges_and_bond_orders": "Charges, Wiberg's bond orders (both in intrinsic atomic orbitals) and frontier levels are ωB97M-V's in SMD. Atoms are numbered by their lines in that point's own structure, and angles are in degrees.", "free_energies": "A free energy adds to each method's energy the zero-point and thermal terms of a rigid rotor and harmonic oscillator, with Grimme's free-rotor entropy for soft modes, at 1 mol/L. Each state is the lowest arrangement that was found for it, with no symmetry number or entropy of conformers, so values are for one bond. Changes of conformer and of hydrogen bonds, the moves of protons away from an intermediate's centre or within the reactants' and products' complexes, and a metal's uptake of water are all taken to be fast.", "barriers_and_rates": "The barrier is the largest rise in free energy along the path, from the separate reactants, their complex, or any intermediate that is reached before that rise's top. B3LYP-D4, with estimated thermal terms, judges which minima off the path are so reached. But where such a minimum seemed deep enough to raise the barrier, and its way in lay within about 30 kJ/mol of that top, ωB97M-V at 25 °C settles it for all methods. Every method's barrier is along the path that is lowest by ωB97M-V, which needn't be its own lowest. Rates are Eyring's, with no tunnelling or recrossing. The continuum is that of pure water at 25 °C at every temperature, which is a rough stand-in for a hot or concentrated bath, and its own entropy is counted in the energy. Bringing molecules together costs a gas's entropy here, so a barrier from the separate reactants probably grows too fast with temperature, by roughly 15 kJ/mol in 100 K, and these rates give no reliable activation energy."}, "known_errors": "These calculations missed their check against measurements, in every method. On 31 measured rates of molecules in water, ωB97M-V's barriers are 13 kJ/mol (17%) off on average, which is over a hundredfold in rate. It orders 49 of 53 clearly different pairs of molecules' rates rightly, but its differences are about as far off as the measured ones are large. Against 19 etch rates of Si, Ge and their compounds, each taken as one site's barrier, it's 27 kJ/mol (30%) off, and orders only 16 of 21 clear pairs rightly, so it doesn't predict selectivities. Its 22 activation energies are 30 kJ/mol (51%) too low on average. No molecule tested an oxidation, fluoride's attack on Si, or any bond of Si or Ge but Si–O, and nothing tested HfO₂, ZrO₂, a low-k film or any III–V compound but AlN. For bonds of Ge, ωB97M-V rightly makes SiGe slower than Si in TMAH, but with a barrier 40 kJ/mol (46%) too high. That of Ge in H₂O₂ is 57 (83%) too high, which wrongly makes it slower than Si there, though it really etches far faster. In our oxidations by peroxides, ωB97M-V is on average 14 kJ/mol (about 12% of the barrier) above CCSD(T) at 100 highest saddles whose O–O is over 1.7 Å, by up to 49, but on average level with it at 292 shorter ones. So a barrier with a long O–O is probably too high, and its choice between two mechanisms with unlike O–O lengths is unreliable. The products' complex is the lowest oxidised form that was found, which may lie further steps beyond the last saddle. In our own tests, three new searches in place of the one, with an earlier and less thorough way of following them up, moved 102 barriers by 4 kJ/mol (6%) on average, 13 of them by over 10, and by at most 26. Converging and vibrating the structures again in a triple-zeta basis on every atom moved 21 smaller cases' barriers by 1.2 kJ/mol (1.4%) on average, and by at most 4. The forces leave out the grid's response. Adding it, on a finer grid, moved 34 structures' free energies by 0.3 kJ/mol on average (0.4% of a typical barrier), and by at most 3.", "separate_reactants": {"about": "The zero of every level is the cluster alone at 1 mol/L, and the etchant together with its waters at 1 mol/L, each in the continuum. The etchant's waters are arranged as in a further search, for forms with fewer hydrogen bonds, whose softer vibrations lower the free energy. ", "cluster": {"centre": "Ge2", "centre's_charge": 1.05, "centre's_neighbours": [{"atoms": "Ge2–H6", "group": "H, which leaves", "length_ang": 1.534, "bond_order": 0.93, "charge": -0.1}, {"atoms": "Ge2–O1", "group": "OH", "length_ang": 1.823, "bond_order": 0.74, "charge": -0.89, "hydrogen_bonds_accepted": 0, "angle_from_the_leaving_atom": 103}, {"atoms": "Ge2–O3", "group": "OH", "length_ang": 1.823, "bond_order": 0.74, "charge": -0.89, "hydrogen_bonds_accepted": 0, "angle_from_the_leaving_atom": 103}, {"atoms": "Ge2–Ge4", "group": "GeH₃", "length_ang": 2.439, "bond_order": 0.94, "charge": 0.25, "angle_from_the_leaving_atom": 121}], "highest_filled_eV": -9.793, "lowest_empty_eV": 1.009}, "etchant_with_its_waters": {"molecules": "HO₂⁻ + 3 H₂O", "highest_filled_eV": -8.871, "imaginary_modes_counted_as_real_per_cm": ["54i"]}}, "mechanism": "oxidation in several steps", "lowest_path_found": [{"point": "the reactants' complex", "molecules": "Ge₂H₆O₂ + HO₂⁻ + 3 H₂O", "free_energy_at_25_C_kJ_per_mol": {"ωB97M-V": 22.9, "PBE0-D3(BJ)": 17.9, "r²SCAN-D4": 13.2, "LC-ωPBE-D3(BJ)": 25.4, "ωB97M-V in C-PCM": 19.5}, "energy_without_thermal_terms_by_ωB97M-V_kJ_per_mol": -50.2, "centre": "Ge2", "centre's_charge": 1.04, "centre's_neighbours": [{"atoms": "Ge2–H5", "group": "H, which leaves", "length_ang": 1.537, "bond_order": 0.92, "charge": -0.1}, {"atoms": "Ge2–O1", "group": "OH", "length_ang": 1.824, "bond_order": 0.73, "charge": -0.88, "hydrogen_bonds_accepted": 1, "angle_from_the_leaving_atom": 105}, {"atoms": "Ge2–O3", "group": "OH", "length_ang": 1.809, "bond_order": 0.77, "charge": -0.91, "hydrogen_bonds_accepted": 0, "angle_from_the_leaving_atom": 104}, {"atoms": "Ge2–Ge4", "group": "GeH₃", "length_ang": 2.44, "bond_order": 0.93, "charge": 0.23, "angle_from_the_leaving_atom": 120}]}, {"point": "saddle 1", "what": "Between the two ends of its descents, Ge2–O6 forms and H18 moves from O6 to O8.", "unstable_mode_per_cm": "763i", "that_mode_mostly_changes": ["O8–H18", "O6–H18"], "free_energy_at_25_C_kJ_per_mol": {"ωB97M-V": 40.7, "PBE0-D3(BJ)": 40.3, "r²SCAN-D4": 29.7, "LC-ωPBE-D3(BJ)": 46.7, "ωB97M-V in C-PCM": 28.4}, "energy_without_thermal_terms_by_ωB97M-V_kJ_per_mol": -29.2, "centre": "Ge2", "centre's_charge": 1.03, "centre's_neighbours": [{"atoms": "Ge2–H5", "group": "H, which leaves", "length_ang": 1.539, "bond_order": 0.89, "charge": -0.12}, {"atoms": "Ge2–O1", "group": "OH", "length_ang": 1.825, "bond_order": 0.72, "charge": -0.88, "hydrogen_bonds_accepted": 1, "angle_from_the_leaving_atom": 109}, {"atoms": "Ge2–O3", "group": "OH", "length_ang": 1.846, "bond_order": 0.7, "charge": -0.91, "hydrogen_bonds_accepted": 0, "angle_from_the_leaving_atom": 104}, {"atoms": "Ge2–Ge4", "group": "GeH₃", "length_ang": 2.429, "bond_order": 0.95, "charge": 0.26, "angle_from_the_leaving_atom": 123}, {"atoms": "Ge2–O6", "group": "O(O)", "length_ang": 2.718, "bond_order": 0.11, "charge": -0.54, "hydrogen_bonds_accepted": 1, "angle_from_the_leaving_atom": 76}], "other_changing_bonds": [{"atoms": "O6–H18", "length_ang": 1.214, "bond_order": 0.43}, {"atoms": "O8–H18", "length_ang": 1.208, "bond_order": 0.44}]}, {"point": "intermediate 1", "what": "an adduct", "molecules": "Ge₂H₇O₄⁻ + 3 H₂O", "free_energy_at_25_C_kJ_per_mol": {"ωB97M-V": 30.8, "PBE0-D3(BJ)": 33.5, "r²SCAN-D4": 24.2, "LC-ωPBE-D3(BJ)": 40.9, "ωB97M-V in C-PCM": 13.9}, "energy_without_thermal_terms_by_ωB97M-V_kJ_per_mol": -49.1, "centre": "Ge2", "centre's_charge": 1.04, "centre's_neighbours": [{"atoms": "Ge2–H5", "group": "H, which leaves", "length_ang": 1.547, "bond_order": 0.87, "charge": -0.14}, {"atoms": "Ge2–O1", "group": "OH", "length_ang": 1.935, "bond_order": 0.56, "charge": -0.96, "hydrogen_bonds_accepted": 0, "angle_from_the_leaving_atom": 90}, {"atoms": "Ge2–O3", "group": "OH", "length_ang": 1.859, "bond_order": 0.65, "charge": -0.86, "hydrogen_bonds_accepted": 1, "angle_from_the_leaving_atom": 114}, {"atoms": "Ge2–Ge4", "group": "GeH₃", "length_ang": 2.451, "bond_order": 0.91, "charge": 0.2, "angle_from_the_leaving_atom": 129}, {"atoms": "Ge2–O6", "group": "O(O)", "length_ang": 2.053, "bond_order": 0.42, "charge": -0.54, "hydrogen_bonds_accepted": 1, "angle_from_the_leaving_atom": 82}]}, {"point": "saddle 2", "what": "Between the two ends of its descents, H5–O6 forms, Ge2–H5 breaks and O6–O7 breaks.", "unstable_mode_per_cm": "799i", "that_mode_mostly_changes": ["H5–O6"], "free_energy_at_25_C_kJ_per_mol": {"ωB97M-V": 119.8, "PBE0-D3(BJ)": 104.2, "r²SCAN-D4": 70.5, "LC-ωPBE-D3(BJ)": 147.1, "ωB97M-V in C-PCM": 107.4}, "energy_without_thermal_terms_by_ωB97M-V_kJ_per_mol": 50.5, "centre": "Ge2", "centre's_charge": 1.15, "centre's_neighbours": [{"atoms": "Ge2–H5", "group": "H, which leaves", "length_ang": 1.669, "bond_order": 0.56, "charge": -0.08}, {"atoms": "Ge2–O1", "group": "OH", "length_ang": 1.854, "bond_order": 0.66, "charge": -0.92, "hydrogen_bonds_accepted": 0, "angle_from_the_leaving_atom": 90}, {"atoms": "Ge2–O3", "group": "OH", "length_ang": 1.86, "bond_order": 0.64, "charge": -0.87, "hydrogen_bonds_accepted": 1, "angle_from_the_leaving_atom": 141}, {"atoms": "Ge2–Ge4", "group": "GeH₃", "length_ang": 2.445, "bond_order": 0.9, "charge": 0.21, "angle_from_the_leaving_atom": 109}, {"atoms": "Ge2–O6", "group": "O(O)", "length_ang": 1.917, "bond_order": 0.57, "charge": -0.57, "hydrogen_bonds_accepted": 0, "angle_from_the_leaving_atom": 54}], "other_changing_bonds": [{"atoms": "H5–O6", "length_ang": 1.643, "bond_order": 0.25}, {"atoms": "O6–O7", "length_ang": 1.742, "bond_order": 0.66}], "other_imaginary_modes_counted_as_real_per_cm": ["6i"]}, {"point": "the products' complex", "molecules": "Ge₂H₅O₃⁻ + 4 H₂O", "free_energy_at_25_C_kJ_per_mol": {"ωB97M-V": -356.1, "PBE0-D3(BJ)": -358.0, "r²SCAN-D4": -363.7, "LC-ωPBE-D3(BJ)": -354.4, "ωB97M-V in C-PCM": -359.6}, "energy_without_thermal_terms_by_ωB97M-V_kJ_per_mol": -437.9, "centre": "Ge2", "centre's_charge": 1.33, "centre's_neighbours": [{"atoms": "Ge2–H5", "group": "H(O), which leaves", "length_ang": 2.745, "bond_order": 0, "charge": 0.37}, {"atoms": "Ge2–O1", "group": "OH", "length_ang": 1.816, "bond_order": 0.72, "charge": -0.93, "hydrogen_bonds_accepted": 0}, {"atoms": "Ge2–O3", "group": "OH", "length_ang": 1.831, "bond_order": 0.69, "charge": -0.91, "hydrogen_bonds_accepted": 0}, {"atoms": "Ge2–Ge4", "group": "GeH₃", "length_ang": 2.448, "bond_order": 0.88, "charge": 0.19}, {"atoms": "Ge2–O6", "group": "O", "length_ang": 1.743, "bond_order": 0.96, "charge": -1.03, "hydrogen_bonds_accepted": 1}]}], "barrier": {"at_25_C_kJ_per_mol": {"ωB97M-V": 119.8, "PBE0-D3(BJ)": 104.2, "r²SCAN-D4": 70.5, "LC-ωPBE-D3(BJ)": 147.1, "ωB97M-V in C-PCM": 107.4}, "range_over_the_methods_kJ_per_mol": 76.6, "that_range_as_percent_of_ωB97M-V's_barrier": 64, "by_ωB97M-V_it_runs": "from the separate reactants to saddle 2", "its_parts_by_ωB97M-V_kJ_per_mol": {"energy_in_a_vacuum": -27.9, "the_continuum": 78.4, "zero_point_energy": 8.7, "thermal_enthalpy": -4.7, "minus_T_times_entropy": 65.2}, "the_same_rise_by_the_structures'_B3LYP-D4_kJ_per_mol": 107.2}, "rates": [{"celsius": 25, "barrier_by_ωB97M-V_kJ_per_mol": 119.8, "log10_of_the_rate_per_second_with_1_mol_per_L_of_etchant": {"ωB97M-V": -8.2, "PBE0-D3(BJ)": -5.5, "r²SCAN-D4": 0.4, "LC-ωPBE-D3(BJ)": -13.0, "ωB97M-V in C-PCM": -6.0}, "log10_of_the_dilute_rate_constant_from_the_separate_reactants_by_ωB97M-V_L_per_mol_s": -8.2}, {"celsius": 80, "barrier_by_ωB97M-V_kJ_per_mol": 131.4, "log10_of_the_rate_per_second_with_1_mol_per_L_of_etchant": {"ωB97M-V": -6.6, "PBE0-D3(BJ)": -4.3, "r²SCAN-D4": 0.7, "LC-ωPBE-D3(BJ)": -10.6, "ωB97M-V in C-PCM": -4.7}}], "another_path": {"mechanism": "oxidation in one step", "points": ["the reactants' complex", {"point": "saddle 3", "what": "Between the two ends of its descents, Ge2–O6 forms, H5–O6 forms, Ge2–H5 breaks and O6–O7 breaks.", "unstable_mode_per_cm": "850i", "that_mode_mostly_changes": ["H5–O6", "Ge2–H5"], "free_energy_at_25_C_kJ_per_mol": {"ωB97M-V": 142.0, "PBE0-D3(BJ)": 113.8, "r²SCAN-D4": 74.0, "LC-ωPBE-D3(BJ)": 170.4, "ωB97M-V in C-PCM": 137.7}, "energy_without_thermal_terms_by_ωB97M-V_kJ_per_mol": 76.4, "centre": "Ge2", "centre's_charge": 1.02, "centre's_neighbours": [{"atoms": "Ge2–H5", "group": "H, which leaves", "length_ang": 1.676, "bond_order": 0.57, "charge": 0.05}, {"atoms": "Ge2–O1", "group": "OH", "length_ang": 1.816, "bond_order": 0.76, "charge": -0.91, "hydrogen_bonds_accepted": 0, "angle_from_the_leaving_atom": 107}, {"atoms": "Ge2–O3", "group": "OH", "length_ang": 1.817, "bond_order": 0.76, "charge": -0.91, "hydrogen_bonds_accepted": 0, "angle_from_the_leaving_atom": 107}, {"atoms": "Ge2–Ge4", "group": "GeH₃", "length_ang": 2.446, "bond_order": 0.93, "charge": 0.29, "angle_from_the_leaving_atom": 119}, {"atoms": "Ge2–O6", "group": "O(O)", "length_ang": 2.8, "bond_order": 0.17, "charge": -0.61, "hydrogen_bonds_accepted": 2, "angle_from_the_leaving_atom": 17}], "other_changing_bonds": [{"atoms": "H5–O6", "length_ang": 1.289, "bond_order": 0.34}, {"atoms": "O6–O7", "length_ang": 1.798, "bond_order": 0.61}]}, "the products' complex"], "barrier_at_25_C_kJ_per_mol": {"ωB97M-V": 142.0, "PBE0-D3(BJ)": 113.8, "r²SCAN-D4": 74.0, "LC-ωPBE-D3(BJ)": 170.4, "ωB97M-V in C-PCM": 137.7}}, "net_reaction": {"about": "That bond's reaction with the neutral reagent, between separate molecules in the continuum with no explicit water, each at 1 mol/L but for water, which is pure. The path's own products may differ from these, as by taking up water. Against eight measured equilibria, ωB97M-V's net reactions are 28 kJ/mol (109%) too favourable for the four in which HF replaces a borate's OH, and 6 (47%) off on average for the rest.", "smiles": "OO + [OH][GeH]([OH])[GeH3] >> O + [OH][Ge]([OH])([OH])[GeH3]", "free_energy_at_25_C_kJ_per_mol": {"ωB97M-V": -383.8, "PBE0-D3(BJ)": -378.7, "r²SCAN-D4": -382.3, "LC-ωPBE-D3(BJ)": -384.0, "CCSD(T)": -395.0, "ωB97M-V in C-PCM": -377.8}, "energy_without_thermal_terms_by_ωB97M-V_kJ_per_mol": -399.2}, "starts_in_the_search": 7973, "series": ["Ge–H, with OH or GeH₃ on the centre, in which what changes is the number of GeH₃ groups on the centre", "Ge(GeH₃)–H, with H or OH on the centre, in which what changes is the number of OH groups on the centre", "Ge(GeH₃)(OH)₂–H with each etchant"], "structures_ang": {"the separate cluster": ["O -1.047 -1.792 -0.688", "Ge -0.960 -0.060 -0.128", "O -1.459 -0.061 1.626", "Ge 1.295 0.834 -0.391", "H -0.234 -2.281 -0.481", "H -2.161 0.590 -0.828", "H -0.713 -0.266 2.212", "H 1.329 2.286 0.114", "H 2.259 -0.032 0.440", "H 1.692 0.783 -1.876"], "the reactants' complex": ["O 1.268 -1.114 -1.341", "Ge 1.548 -1.836 0.310", "O 2.153 -0.487 1.352", "Ge -0.547 -2.745 1.169", "H 2.773 -2.751 0.154", "O -0.311 1.745 -0.751", "O 1.059 1.711 -1.270", "O -0.008 1.147 1.750", "O -1.370 -0.436 -1.725", "O -1.144 4.187 -1.246", "H 0.300 -1.032 -1.532", "H 1.407 0.133 1.563", "H -0.299 -3.402 2.539", "H -1.563 -1.599 1.327", "H -1.106 -3.794 0.190", "H 1.265 0.747 -1.276", "H -0.718 0.521 1.958", "H -0.159 1.397 0.772", "H -1.038 0.444 -1.344", "H -1.909 -0.826 -1.022", "H -0.810 3.256 -1.047", "H -0.793 4.734 -0.529"], "saddle 1": ["O -0.559 0.459 -1.216", "Ge 1.264 0.518 -1.262", "O 1.508 1.210 -2.956", "Ge 2.238 2.211 0.182", "H 1.815 -0.915 -1.374", "O 0.969 -0.499 1.241", "O 0.788 -1.945 1.225", "O -1.268 0.398 1.401", "O -3.004 -1.580 1.191", "O -1.142 -2.246 -0.785", "H -0.894 0.587 -0.289", "H 1.363 0.536 -3.638", "H 3.564 1.692 0.765", "H 1.268 2.538 1.329", "H 2.511 3.492 -0.631", "H 0.158 -2.092 0.476", "H -1.314 1.144 2.015", "H -0.145 -0.048 1.406", "H -2.420 -0.777 1.343", "H -3.836 -1.227 0.841", "H -0.977 -1.331 -1.110", "H -1.889 -2.127 -0.154"], "intermediate 1": ["O 2.770 -1.642 1.159", "Ge 1.337 -1.066 -0.007", "O 0.714 0.157 1.247", "Ge 0.126 -3.195 -0.090", "H 2.367 -0.489 -1.008", "O 0.012 -0.228 -1.332", "O -1.377 -0.601 -1.129", "O -1.867 0.890 1.113", "O -1.699 3.427 -0.033", "O 0.045 2.368 -1.827", "H 2.448 -2.225 1.863", "H 1.187 0.016 2.082", "H 1.051 -4.346 0.375", "H -0.369 -3.539 -1.510", "H -1.094 -3.189 0.857", "H -1.650 -0.052 -0.348", "H -1.854 1.820 0.788", "H -0.916 0.674 1.290", "H -1.232 4.064 0.528", "H -1.021 3.113 -0.687", "H 0.058 1.382 -1.627", "H 0.961 2.661 -1.706"], "saddle 2": ["O 1.883 -1.198 1.767", "Ge 0.255 -0.501 1.218", "O 0.579 -0.960 -0.554", "Ge -1.654 -1.876 1.886", "H 0.424 0.770 2.286", "O -0.218 1.326 0.879", "O -0.949 1.910 -0.590", "O -1.928 -0.295 -1.710", "O 1.326 2.762 -1.859", "O 2.701 0.308 -1.627", "H 2.147 -1.931 1.189", "H -0.236 -0.816 -1.084", "H -1.384 -3.358 1.557", "H -1.917 -1.742 3.399", "H -2.918 -1.425 1.125", "H -1.553 2.552 -0.183", "H -1.680 0.571 -1.280", "H -2.520 -0.725 -1.074", "H 0.485 2.520 -1.400", "H 1.867 1.945 -1.799", "H 1.931 -0.183 -1.229", "H 3.359 0.346 -0.917"], "the products' complex": ["O 0.937 -1.961 -0.548", "Ge 1.394 -0.514 0.450", "O 3.158 -0.964 0.650", "Ge 0.262 -0.515 2.620", "H -0.073 1.754 -0.040", "O 1.232 0.962 -0.464", "O -0.951 2.222 0.184", "O 0.374 0.811 -2.919", "O -2.649 0.110 -0.029", "O -1.296 -1.231 -2.066", "H 0.120 -1.775 -1.071", "H 3.593 -0.404 1.312", "H -1.188 -1.014 2.462", "H 0.997 -1.445 3.606", "H 0.236 0.911 3.201", "H -0.855 2.511 1.104", "H 0.769 0.859 -1.983", "H 1.093 0.490 -3.483", "H -2.056 0.900 0.091", "H -2.507 -0.420 0.770", "H -0.762 -0.510 -2.477", "H -1.824 -0.774 -1.369"], "saddle 3": ["O 0.468 -0.742 -2.259", "Ge 1.338 -0.875 -0.671", "O 2.180 0.710 -0.388", "Ge 3.042 -2.619 -0.867", "H 0.156 -1.016 0.509", "O -0.878 -0.403 0.974", "O -2.355 0.058 1.891", "O 0.216 2.028 1.085", "O -2.623 2.584 0.936", "O -2.027 0.118 -1.389", "H -0.435 -0.371 -2.113", "H 1.583 1.319 0.107", "H 3.781 -2.732 0.476", "H 4.022 -2.223 -1.986", "H 2.348 -3.947 -1.209", "H -2.930 -0.627 1.515", "H -0.218 1.120 1.125", "H 0.511 2.211 1.990", "H -2.646 1.647 1.266", "H -1.662 2.743 0.884", "H -1.660 -0.051 -0.471", "H -2.211 1.069 -1.407"]}, "run_times": ["search by a learned potential (OrbMol-v2) plus a model of solvation, 3 runs (11 to 22 atoms): 94 to 1,114 s each on 16 vCPUs (AMD EPYC).", "convergence of saddles, with the descents to their ends, by B3LYP-D4 in C-PCM water, in PySCF, 3 runs (22 atoms): 532 to 898 s each on 8 vCPUs (AMD EPYC, Intel Xeon).", "relaxation of the lowest candidates by B3LYP-D4 in C-PCM water, in PySCF, 3 runs (22 atoms): 341 to 470 s each on 8 vCPUs (AMD EPYC, Intel Xeon).", "vibrations by B3LYP-D4 in C-PCM water, in PySCF, 6 runs (22 atoms): 612 to 783 s each on 16 vCPUs (AMD EPYC, Intel Xeon).", "search by a learned potential (OrbMol-v2) plus a model of solvation, 3 runs (3 to 10 atoms): 10 to 240 s each on 4 vCPUs (AMD EPYC).", "relaxation of the lowest candidates by B3LYP-D4 in C-PCM water, in PySCF, 5 runs (3 to 12 atoms): 17 to 159 s each on 4 vCPUs (AMD EPYC).", "vibrations by B3LYP-D4 in C-PCM water, in PySCF, 5 runs (3 to 12 atoms): 7 to 210 s each on 4 vCPUs (AMD EPYC).", "def2-TZVPD single points in PySCF, in four functionals in SMD water, and in ωB97M-V also in C-PCM and a vacuum, 11 runs (3 to 22 atoms): 18 to 811 s each on 4 vCPUs (AMD EPYC, Intel Xeon)."]}